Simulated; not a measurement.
{"formula": "CaY2Se4", "space_group": "Imma", "property": "band gap under pressure", "method": {"name": "r²SCAN+rVV10, from cells of slightly less and more volume with the shape and atoms relaxed, at 0 K", "program": "dft", "known_error": "In our tests of r²SCAN on nine mostly stiff crystals without moments, the gap's dE/d ln V was on average 1.0 eV from the measured one and its dE/dP 7 meV per GPa, though a soft crystal's error per GPa can be many times that."}, "notes": ["The remaining notes are on the crystal's structure and ground state.", "The gap in r²SCAN+rVV10 is typically 20 to 30% too narrow, by our tests."], "caution": "The crystal's structure or ground state is in some doubt; see the notes after the results.", "structure": {"cell": {"a": 8.254, "b": 8.269, "c": 11.444}, "sites": [["Ca", "4a", 0, 0, 0], ["Y", "4b", 0, 0, 0.5], ["Y", "4c", 0.25, 0.25, 0.25], ["Se", "8h", 0, 0.0113, 0.2534], ["Se", "8i", 0.2434, 0.25, 0.5011]], "relaxed_in": "r²SCAN+rVV10", "starting_structure": "a calculated one from the Alexandria database"}, "values": {"gap_slope_with_pressure_meV_per_GPa": -50.5, "gap_slope_with_log_volume_eV": 2.41, "least_direct_gap_slope_with_log_volume_eV": 2.41, "hydrostatic_bulk_modulus_GPa": 47.7}, "ground_state": {"method": "r²SCAN+rVV10", "program": "dft", "energy_above_hull_meV_per_atom": 18, "band_gap_eV": 1.41, "magnetic_order": "none"}, "notes_on_the_results": {"notes": ["With 2% less and more volume (steps of 0.02 in ln V), and the shape and atoms relaxed, the pressure changes by +0.99 and −0.92 GPa, which is a bulk modulus of 47.7 GPa. Each 1% of volume changes a by 0.29%, b by 0.41% and c by 0.29%.", "The r²SCAN+rVV10 gap changes by −51 meV when squeezed and by +46 meV when stretched, so dE/d ln V is 2.41 eV and dE/dP is −50.5 meV per GPa.", "The gap stays direct, so the least direct gap has nearly the same slope.", "The remaining notes are on the crystal's structure and ground state.", "The crystal lies 18 meV per atom above another structure of this formula, one built by analogy with a form of CaY₂S₄, in space group Pnma."]}, "run_times": {"this_property": ["r²SCAN+rVV10 relaxation in a fixed cell, 6 runs (14 atoms, 5×5×5 k-mesh): from 11 s (1 step) to 21 s (3 steps) on 16 vCPUs (AMD EPYC), summing to 1.7 min.", "r²SCAN+rVV10 single point with band energies, 3 runs (14 atoms, 3×3×3 k-mesh, bands at 24 k-points): 7 to 17 s each on 16 vCPUs, summing to 32 s.", "Together these used 36 vCPU-minutes."]}}